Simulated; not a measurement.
{"formula": "Ba2CaPdO6", "space_group": "Fm-3m", "property": "Bader charges", "method": {"name": "r²SCAN, with Bader's analysis of the density", "program": "our DFT code", "known_error": "In our tests on over 100 crystals, our DFT code's and VASP's mean charges of an element differed by 0.01 e in the median, and by about 0.3 e at most, in perchlorates, where our DFT code's match a calculation with all the electrons."}, "notes": ["A Bader charge is not an oxidation state: in a salt it's usually smaller, and in an alloy it also counts how the atoms share the space.", "Our own script averages the atoms' charges, and gives any maximum of the density on a bond between two like atoms of a non-metal or metalloid to those atoms.", "Electrons between the atoms, as in an electride, count as an atom's unless the density has a maximum there.", "The remaining notes are on the crystal's structure and ground state.", "Without a U, r²SCAN can turn an insulating oxide or halide with moments into a metal.", "r²SCAN can give a metal moments that are too large, or that the real one lacks, and can choose the wrong order."], "structure": {"cell": {"a": 8.362}, "sites": [["Ba", "8c", 0.25, 0.25, 0.25], ["Ca", "4a", 0, 0, 0], ["Pd", "4b", 0.5, 0.5, 0.5], ["O", "24e", 0.2674, 0, 0]], "relaxed_in": "r²SCAN", "starting_structure": "a calculated one from the Alexandria database"}, "values": {"mean_charges_e": {"Ba": 1.6, "Ca": 1.55, "Pd": 1.73, "O": -1.08}, "mean_basin_volumes_Å3": {"Ba": 22.9, "Ca": 10.5, "Pd": 9.8, "O": 13.4}}, "ground_state": {"method": "r²SCAN", "program": "our DFT code", "energy_above_hull_meV_per_atom": 91, "magnetic_order": "ferromagnetic"}, "run_times": {"this_property": ["Our DFT code, r²SCAN single point with Bader charges (10 atoms, 9×9×9 k-mesh, spin-polarised): 47 s on 4 vCPUs (Intel Xeon)."]}}